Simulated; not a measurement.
{"formula": "C20H20Cl2CoN4O10", "space_group": "P-1", "property": "Bader charges", "method": {"name": "r²SCAN+rVV10, with Bader's analysis of the density", "program": "our DFT code", "known_error": "In our tests on over 100 crystals, our DFT code's and VASP's mean charges of an element differed by 0.01 e in the median, and by about 0.3 e at most, in perchlorates, where our DFT code's match a calculation with all the electrons."}, "notes": ["Sites are numbered by element in the order of the structure's list, and are given only where an element's atoms differ by 0.05 e or more.", "A Bader charge is not an oxidation state: in a salt it's usually smaller, and in an alloy it also counts how the atoms share the space.", "Our own script averages the atoms' charges, and gives any maximum of the density on a bond between two like atoms of a non-metal or metalloid to those atoms.", "The remaining notes are on the crystal's structure and ground state.", "Without a U, the gap in r²SCAN+rVV10 of a compound with moments on an open d shell can be several times too narrow.", "r²SCAN+rVV10 can choose the wrong magnetic order, or give one to a crystal that really has none."], "caution": "The crystal's structure or ground state is in some doubt; see the notes after the results.", "structure": {"cell": {"a": 7.339, "b": 8.563, "c": 9.946, "alpha": 106.79, "beta": 94.82, "gamma": 107.31}, "sites": [["N", "2i", 0.0973, 0.7166, 0.2459], ["N", "2i", 0.1778, 0.191, 0.187], ["H", "2i", 0.0918, 0.0348, 0.3091], ["H", "2i", 0.129, 0.7957, 0.1142], ["H", "2i", 0.1251, 0.4904, 0.8969], ["H", "2i", 0.2014, 0.6512, 0.7298], ["H", "2i", 0.2543, 0.7718, 0.5875], ["H", "2i", 0.2597, 0.8472, 0.0021], ["H", "2i", 0.281, 0.3683, 0.0844], ["H", "2i", 0.3139, 0.9098, 0.4046], ["H", "2i", 0.3114, 0.2391, 0.5306], ["H", "2i", 0.4928, 0.4104, 0.7057], ["Co", "1a", 0, 0, 0], ["C", "2i", 0.0196, 0.5451, 0.4469], ["C", "2i", 0.0436, 0.4367, 0.7882], ["C", "2i", 0.0867, 0.5264, 0.6928], ["C", "2i", 0.1656, 0.7064, 0.4819], ["C", "2i", 0.1887, 0.1587, 0.3108], ["C", "2i", 0.1994, 0.7859, 0.3793], ["C", "2i", 0.2927, 0.3447, 0.1854], ["C", "2i", 0.3128, 0.2752, 0.435], ["C", "2i", 0.4213, 0.4683, 0.3047], ["C", "2i", 0.4339, 0.4355, 0.4345], ["O", "2i", 0.1319, 0.8326, 0.0257], ["O", "2i", 0.1872, 0.1117, 0.8697], ["O", "2i", 0.3701, 0.1073, 0.6863], ["O", "2i", 0.4026, 0.9493, 0.8415], ["O", "2i", 0.4728, 0.7433, 0.0722], ["Cl", "2i", 0.3746, 0.1062, 0.8313]], "relaxed_in": "r²SCAN+rVV10", "starting_structure": "a measured one from the Crystallography Open Database"}, "values": {"mean_charges_e": {"N": -1.33, "H": 0.2, "Co": 1.42, "C": 0.21, "O": -1.09, "Cl": 3.31}, "charges_of_unlike_sites_e": {"H1": 0.1, "H2": 0.64, "H3": 0.08, "H4": 0.1, "H5": 0.09, "H6": 0.62, "H7": 0.11, "H8": 0.09, "H9": 0.1, "H10": 0.1, "C1": -0.01, "C2": 0.55, "C3": -0.03, "C4": -0.03, "C5": 0.53, "C6": 0.55, "C7": 0.54, "C8": -0.03, "C9": -0.02, "C10": -0.01, "O1": -1.25, "O2": -1.05, "O3": -1.06, "O4": -1.05, "O5": -1.05}, "mean_basin_volumes_Å3": {"N": 14.0, "H": 5.2, "Co": 9.3, "C": 10.4, "O": 16.4, "Cl": 5.5}}, "ground_state": {"method": "r²SCAN+rVV10", "program": "our DFT code", "energy_above_hull_meV_per_atom": 506, "magnetic_order": "ferromagnetic", "kind_of_order_is_decided_in_this_method": false}, "notes_on_the_results": {"notes": ["The remaining notes are on the crystal's structure and ground state.", "The magnetic order is undecided, since the lowest states are too close to rank with confidence. The spins lie 7.3 Å or more apart and hardly couple, so they would be paramagnetic at all but the lowest temperatures."]}, "run_times": {"this_property": ["Our DFT code, r²SCAN+rVV10 single point with Bader charges (57 atoms, 96 k-points, spin-polarised): 5.0 min on 16 vCPUs (AMD EPYC)."]}}